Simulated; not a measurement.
{"formula": "Ca2Ag2Al", "space_group": "C2/m", "property": "optical response and colour of a metal", "method": {"name": "r²SCAN", "program": "dft", "known_error": "In our tests on 21 metals, its reflectance near 633 nm missed the measured one by 4 percentage points in the median, but by 19 to 28 in copper, TiN and AuAl₂, and in an earlier test by 38 in VN."}, "notes": ["The spectrum is that of independent particles, without local fields or spin–orbit coupling. The free electrons' damping isn't calculated, but taken as 0.1 eV. The transitions between bands are smeared by 0.1 eV, and their lifetimes, which would smooth peaks and dips, are left out.", "A reflectance is a flat surface's at normal incidence, and the colour is that of its mirror reflection in daylight. They and ε are means over polarisations. The film is free-standing and has that mean ε, and the sunlight is AM1.5G. The sphere is far smaller than the wavelength, and a value for a range is a mean over photon energy.", "r²SCAN puts the filled d bands of Ag too high, so any transitions from them begin too low, in a true metal by some tenths of an eV.", "The lowest plasmon is taken as the first energy at which ε₁ rises through zero with an ε₂ under 2, or under 5 if that zero is sharp. The strongest peak of energy loss can lie far higher. Over 8 eV ε₁ often grazes zero, so the plasmon can be many eV wide, and another zero could have counted. Its energy hasn't been tested against measurement."], "caution": "The crystal's structure or ground state is in some doubt; see the notes after the results.", "structure": {"cell": {"a": 11.171, "b": 4.541, "c": 10.946, "beta": 117.82}, "sites": [["Ca", "4i", -0.0029, 0, 0.168], ["Ca", "4i", 0.1918, 0, 0.6117], ["Ag", "4i", 0.3546, 0, 0.9357], ["Ag", "4i", 0.4934, 0, 0.6241], ["Al", "4i", 0.2765, 0, 0.1349]], "relaxed_in": "r²SCAN", "starting_structure": "a calculated one from the Alexandria database"}, "values": {"unscreened_plasma_energy_of_free_electrons_eV": 3.66, "least_unscreened_plasma_energy_over_polarisations_eV": 2.92, "polarisation_of_plasmon_and_onset": "in the direction in which the crystal conducts best", "lowest_plasmon_eV": 10.84, "interband_onset_eV": null, "reflectance_percent": {"450 nm": 67, "550 nm": 68, "633 nm": 70, "650 nm": 70}, "permittivity_at_633_nm": {"ε1": -12, "ε2": 12}, "interband_ε2": {"0.5 eV": 94, "0.75 eV": 53, "1 eV": 33, "1.25 eV": 25, "1.5 eV": 19, "2 eV": 11, "3 eV": 4.0, "5 eV": 4.0}, "plasmonic_quality_−ε1/ε2_at_633_nm": 0.98, "colour_CIELAB": {"L*": 86, "a*": 1, "b*": 1, "C*": 2}, "sunlight_absorbed_by_an_opaque_piece_percent": 29, "daylight_through_a_10_nm_film_percent": 37, "width_of_hyperbolic_range_eV": 0.0, "absorption_of_a_small_sphere_in_water_um2_per_um3": {"400 to 700 nm": 31, "700 to 1350 nm": 4.7}, "mean_interband_ε2_from_800_to_2500_nm": 40}, "ground_state": {"method": "r²SCAN", "program": "dft", "energy_above_hull_meV_per_atom": 39, "magnetic_order": "none"}, "notes_on_the_results": {"notes": ["The free electrons' plasma energy is 3.66 eV (4.0 along b, 3.9 at 48° from c and 2.9 at 21° from a). The plasmon is given for light polarised in the direction in which the crystal conducts best. That polarisation's ε₁ first rises through zero at 4.09 eV, but with an ε₂ of 2.9 that is too damped to count as a plasmon. With such a loss a zero counts only if its width is under a fifth of its energy, and this one's width is 1.60 eV. The lowest zero that is sharp, or has little loss, is the plasmon at 10.84 eV.", "Up to 8 eV, the mean ε₂ of the transitions between bands has a local peak of 4.3 at 5.7 eV. For light polarised in the direction in which the crystal conducts best, the ε₂ of the transitions between bands is already over 1 at 0.3 eV, the lowest energy that is looked at, so no onset is given. A clear window, in which it stays under 1 just above the plasmon, is looked for only where the plasmon lies under 5 eV.", "At 633 nm, by axis, ε is −13 + 10i perpendicular to the ab plane, −13 + 13i along a and −8.9 + 13i along b. Depending on the polarisation, the reflectance runs from 64 to 75%, a contrast of 11 points.", "Between 0.5 and 5 eV, a small sphere of it in water absorbs with its most prominent peak at 3.48 eV, where its cross-section for each volume is 124 μm² per μm³ and ε is −3.0 + 2.7i for the polarisation that absorbs most. The sphere's plasmon needs ε₁ near −3.5 and a small ε₂.", "From 5.01 eV to 5.62 eV, ε₁ is negative for one polarisation and positive for another, and that is the widest of several such stretches. But to count as hyperbolic it has to be larger in size than ε₂ in both, and no such range is 0.05 eV wide. Within that stretch it comes nearest at 5.40 eV, where ε is −0.53 + 4.2i at 6° from a and 0.49 + 3.7i nearly perpendicular to the ab plane.", "The remaining notes are on the crystal's structure and ground state.", "The crystal lies 39 meV per atom above another structure of this formula, one from Alexandria in space group Immm."]}, "run_times": {"this_property": ["r²SCAN single point with independent-particle optics (10 atoms, 288 k-points, 144-point k-mesh for the optics, 152 bands, k·p interpolation between the k-points): 43 s on 16 vCPUs (Intel Xeon)."]}}